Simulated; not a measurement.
{"formula": "Zr2Au2In", "space_group": "P4/mbm", "property": "Bader charges", "method": {"name": "r²SCAN, with Bader's analysis of the density", "program": "our DFT code", "known_error": "In our tests on over 100 crystals, our DFT code's and VASP's mean charges of an element differed by 0.01 e in the median, and by about 0.3 e at most, in perchlorates, where our DFT code's match a calculation with all the electrons."}, "notes": ["A Bader charge is not an oxidation state: in a salt it's usually smaller, and in an alloy it also counts how the atoms share the space.", "Our own script averages the atoms' charges, and gives any maximum of the density on a bond between two like atoms of a non-metal or metalloid to those atoms.", "Electrons between the atoms, as in an electride, count as an atom's unless the density has a maximum there.", "The values leave out spin–orbit coupling.", "The remaining notes are on the crystal's structure and ground state.", "A real form can lie above another if it is made at high pressure or temperature. DFT can also misrank two forms, as r²SCAN puts rutile above anatase, and hcp Co above bcc."], "values": {"mean_charges_e": {"Zr": 1.7, "Au": -1.66, "In": -0.08}, "mean_basin_volumes_Å3": {"Zr": 14.8, "Au": 25.2, "In": 23.1}}, "structure": {"cell": {"a": 7.482, "c": 3.681}, "sites": [["Zr", "4g", 0.1715, 0.6715, 0], ["Au", "4h", 0.3704, 0.8704, 0.5], ["In", "2b", 0, 0, 0.5]], "relaxed_in": "r²SCAN", "starting_structure": "a calculated one from the Materials Project"}, "ground_state": {"method": "r²SCAN", "program": "our DFT code", "energy_above_hull_meV_per_atom": 45, "magnetic_order": "none"}, "notes_on_the_results": {"notes": ["The remaining notes are on the crystal's structure and ground state.", "The crystal lies 45 meV per atom above another structure of this formula, one from the Materials Project in space group P4_2/mnm."]}, "run_times": {"this_property": ["Our DFT code, r²SCAN single point with Bader charges (10 atoms, 448 k-points): 23 s on 4 vCPUs (AMD EPYC)."]}}